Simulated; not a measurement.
{"step": "CHCHCHCO* + O* → CCHCHCO* + OH*", "face": "Rh(111)", "about": "Part of a network of reactions for the thermal atomic layer deposition of Rh on itself. The slab was cut from the crystal at rev-vdW-DF2's lattice (a = 3.811 Å), and is 6.6 Å thick, with its lowest 50% of atoms held. In rev-vdW-DF2's tests of this slab with Cl, CO and an adatom, a finer k-mesh than the energies' moved an energy of adsorption by up to 0.01 eV (0.6%), a wider cell (where the site was the same) by 0.04 eV (2.1%), and more held layers by 0.06 eV (3.0%), where the percentages are of those energies' mean size. The clean slab has no moment in rev-vdW-DF2, but r²SCAN+rVV10 has a magnetic state that is 3 meV an atom lower, which isn't used.", "method": "Plane-wave PAW DFT in our DFT code. rev-vdW-DF2 made the structures and vibrations, from starts that learned potentials proposed, and r²SCAN+rVV10, optB88-vdW and RPBE are single points on those structures. optB88-vdW is close kin to rev-vdW-DF2, so their agreement shows little, and RPBE has no dispersion, so it binds large fragments too weakly. A star marks what is adsorbed. Each fragment is alone in its cell on a clean face, where a film that grows is crowded and rough. Energies are electronic, with no zero-point energy unless they say so. The slab is Rh64, with its lowest 32 atoms held, in a cell of 1.01 nm² by 22.5 Å, with a dipole correction. Its k-mesh is 2×2 shifted for structures and 3×3 shifted for energies, which are extrapolated from a Gaussian smearing of 0.2 eV. Each energy had a search for lower electronic states. rev-vdW-DF2's also tested for a magnet, and the other methods have spin only where it found one. Wavenumbers are with the slab held still, so by the reduced mass the stretch of a bond to one of its atoms is too low, by up to about half where that atom is much the lighter. Reactants and products are each at their lowest found, and apart, from runs that aren't among those timed here. Atoms count as bonded within 1.22 times the sum of their covalent radii plus 0.1 Å, and hollows of different stacking aren't told apart.", "search": "The learned potential PET-MAD began 18 scans and 40 guesses with the bonds half made, and refined the lowest, which it also tried at 24 other places. Another learned potential climbed from 32 copies of the lowest tops. DFT tried 4 of the lowest paths, and a lower one may exist. Moves between sites and conformers are taken to be faster than the step. One calculator jumped between all these structures, which is the likely cause of any warning on its trajectory's energy.", "known_errors": ["Against 15 barriers of small molecules on Ru, Rh, Ir and NiAl, derived from measurements (three are those of functionals that match molecular beams, one of them RPBE), the mean absolute error was 0.41 eV (46% of the mean size) in rev-vdW-DF2, 0.50 (55%) in r²SCAN+rVV10, 0.35 (39%) in optB88-vdW and 0.16 (18%) in RPBE. On average rev-vdW-DF2 put the 7 from the gas 0.56 eV (77%) too low, the 5 splittings on the surface 0.29 eV (31%) too low and the 3 recombinations 0.28 eV (22%) too high. In rev-vdW-DF2, 29 differences between them of over 0.2 eV (0.87 on average) were 58% off, and 86% had the right sign. So rev-vdW-DF2 missed our pass mark (0.2 eV and 25%, with differences under 50% off and 85% right in sign). RPBE met it. Trends between faces are barely tested. No measured case had a halogen, a precursor or a large ligand, or was on Mo or a silicide.", "A random 162 steps were searched again on PET-MAD alone, about three times as hard and from another seed. In rev-vdW-DF2 its top was over 0.1 eV lower (about 14% of a typical barrier) in 24, and that much higher in 11. Only 10 of the lower ones were converged saddles that lead to the products, and those were at most 0.5 eV lower.", "As a test of the program alone, VASP made r²SCAN+rVV10 single points on the same structures for 1099 steps of smaller fragments without spin. Its barriers differed from our DFT code's by a mean 0.004 eV (0.6% of their mean size), and by at most 0.03."], "outcome": "The top is a saddle that was converged on DFT's forces, with a negative curvature along its mode. DFT relaxations from its two sides gave the structures before and after it. Those could stop at 0.05 eV/Å, so either may be a shelf and no true minimum.", "top_above_the_reactants_eV": {"rev-vdW-DF2": 1.28, "r²SCAN+rVV10": 1.36, "optB88-vdW": 1.33, "RPBE": 1.33, "range": "0.08 eV, 6% of their mean size (0.08 eV without RPBE)"}, "reaction_energy_eV": {"rev-vdW-DF2": -0.01, "r²SCAN+rVV10": -0.07, "optB88-vdW": -0.01, "RPBE": 0.03, "range": "0.10 eV, of values near zero (0.06 eV without RPBE)", "signs": "too near zero to tell"}, "rates": {"about": "By transition-state theory, at kT/h over the highest in free energy of the top and the two sides, with no tunnelling, diffusion or count of equivalent paths. Where two fragments meet, a constant is per site, and is to be multiplied by both coverages. The adsorbate's atoms vibrate harmonically on a rigid slab, with imaginary modes and those under 50 cm⁻¹ raised to that, which understates the entropy of what is loosely bound.", "°C": [200, 300, 400], "forward": {"rev-vdW-DF2_zero_point_change_to_the_top_eV": -0.14, "rev-vdW-DF2_prefactor_over_the_top_at_300_°C_per_s": "1.2e+13", "log10_rate_constant_per_s": {"rev-vdW-DF2": [0.8, 3.0, 4.6], "r²SCAN+rVV10": [0.0, 2.4, 4.0], "optB88-vdW": [0.3, 2.6, 4.2], "RPBE": [0.4, 2.7, 4.3], "range": [0.8, 0.6, 0.6], "range_without_RPBE": [0.8, 0.6, 0.6]}}, "backward": {"rev-vdW-DF2_zero_point_change_to_the_top_eV": -0.15, "rev-vdW-DF2_prefactor_over_the_top_at_300_°C_per_s": "5.4e+12", "log10_rate_constant_per_s": {"rev-vdW-DF2": [0.5, 2.6, 4.1], "r²SCAN+rVV10": [-1.0, 1.4, 3.1], "optB88-vdW": [0.1, 2.3, 3.9], "RPBE": [0.4, 2.6, 4.1], "range": [1.5, 1.2, 1.0], "range_without_RPBE": [1.5, 1.2, 1.0]}}}, "in_rev-vdW-DF2": {"apart": {"CHCHCHCO*": "C to 3 Rh (×2); C to 1 Rh (×2); O to 1 Rh", "O*": "O to 3 Rh", "CCHCHCO*": "C to 3 Rh (×2); C to 1 Rh (×2); O to 1 Rh", "OH*": "O to 3 Rh"}, "along_the_path": {"before": {"eV_against_the_top_on_the_structures_mesh": -1.04, "parting_C1–H2_Å": 1.1, "forming_H2–O9_Å": 2.4, "bonded": "C to 3 Rh (×2); C to 1 Rh (×2); O to 1 Rh; O to 3 Rh"}, "top": {"eV_against_the_top_on_the_structures_mesh": 0.0, "parting_C1–H2_Å": 1.42, "forming_H2–O9_Å": 1.3, "bonded": "C to 3 Rh (×2); H to 1 Rh; C to 1 Rh (×2); O to 1 Rh; O to 3 Rh"}, "after": {"eV_against_the_top_on_the_structures_mesh": -1.14, "parting_C1–H2_Å": 2.83, "forming_H2–O9_Å": 0.98, "bonded": "C to 3 Rh (×2); C to 1 Rh (×2); O to 1 Rh; O to 2 Rh"}}, "at_the_top": {"bonds_to_the_slab_Å": {"C1–Rh(s)": [2.01, 2.08, 2.17], "H2–Rh(s)": [2.01], "C3–Rh(s)": [2.17], "C5–Rh(s)": [2.26], "C7–Rh(s)": [2.09, 2.17, 2.41], "O8–Rh(s)": [2.12], "O9–Rh(s)": [2.01, 2.18, 2.19]}, "own_bonds_Å": {"C1–C3": 1.44, "C3–H4": 1.09, "C3–C5": 1.46, "C5–H6": 1.09, "C5–C7": 1.45, "C7–O8": 1.27}, "bader_charge_e": -1.25, "bader_charges_e": {"C1": -0.44, "H2": 0.4, "C3": -0.05, "H4": 0.08, "C5": -0.06, "H6": 0.08, "C7": 0.6, "O8": -1.01, "O9": -0.85}, "work_function_eV": {"clean": 5.43, "with_it": 5.1}, "d_band_centre_of_the_bonded_atoms_when_clean_eV": -1.77, "largest_move_of_a_slab_atom_Å": 0.18, "wavenumbers_cm-1": "1707i 146 193 220 261 283 319 333 353 432 444 459 509 550 685 778 848 859 964 1026 1104 1235 1271 1328 1420 3052 3064", "structure_Å": "C1 0.00 0.00 1.42; H2 -1.35 -0.02 1.83; C3 1.23 0.22 2.14; H4 1.38 1.05 2.84; C5 2.05 -0.98 2.23; H6 2.83 -1.08 2.99; C7 1.40 -2.15 1.68; O8 1.47 -3.36 2.08; O9 -2.60 -0.11 1.47; Rh(s) 0.08 -1.57 0.17; Rh(s) -1.27 0.90 0.04; Rh(s) 1.45 0.88 0.08; Rh(s) 2.79 -1.46 0.15; Rh(s) 1.42 -3.91 0.04; Rh(s) -2.64 -1.55 0.06; Rh(s) -3.97 0.83 0.06"}}, "run_times": ["a search for a fragment's poses with the learned potential PET-MAD (72 atoms): 479 s on 16 vCPUs (Intel Xeon).", "a search for a step's saddles with the learned potential PET-MAD (73 atoms): 3,924 s on 16 vCPUs (Intel Xeon).", "rev-vdW-DF2 search for a saddle and its ends in our DFT code, with the learned potential PET-MAD choosing the steps, 2 runs (73 atoms): 363 to 1,183 s each on 16 vCPUs (AMD EPYC, Intel Xeon).", "rev-vdW-DF2 relaxation of a slab in our DFT code (64 atoms): 27 s on 16 vCPUs (AMD EPYC).", "rev-vdW-DF2 single point on a slab in our DFT code, with a search for lower electronic states, 3 runs (64 to 73 atoms): 21 to 276 s each on 16 vCPUs (AMD EPYC).", "r²SCAN+rVV10 single point on a slab in our DFT code, with a search for lower electronic states, 2 runs (64 to 73 atoms): 103 to 151 s each on 16 vCPUs (AMD EPYC).", "optB88-vdW single point on a slab in our DFT code, with a search for lower electronic states, 2 runs (64 to 73 atoms): 42 to 43 s each on 16 vCPUs (AMD EPYC).", "RPBE single point on a slab in our DFT code, with a search for lower electronic states, 2 runs (64 to 73 atoms): 26 to 147 s each on 16 vCPUs (AMD EPYC, Intel Xeon).", "searches for saddles and their ends with a learned potential, and not DFT (73 atoms): 5 s on one shared H100.", "rev-vdW-DF2 force constants of an adsorbate by finite differences in our DFT code, 2 runs (73 atoms): 345 to 511 s each on 16 vCPUs (AMD EPYC, Intel Xeon)."]}